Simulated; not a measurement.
{"material": "amorphous Zn₆₇Ga₃₃ oxide", "nominal_atomic_percent": {"Ga": 15.24, "O": 53.81, "Zn": 30.95}, "how_its_cells_were_made": "The learned potential PET-MAD-S 1.6 cooled 6 melts of about 102 atoms (starting temperature 3000 to 3300 K) at 67 to 73 K/ps, with its pressure corrected to DFT's, to 45% of their starting temperature, and then to 300 K in a few ps. VASP, in r²SCAN+rVV10 without spin, then relaxed each glass's atoms and volume at 0 K. Springs kept the hot anions from pairing. So fast a quench leaves more disorder than a real glass has, and the composition may really crystallise or unmix.", "cell": "Number 2 of 6. One cell's values scatter about the glass's.", "atoms_in_the_cell": {"Ga": 16, "O": 56, "Zn": 32}, "structure": {"method": "A learned potential's quench, last relaxed in r²SCAN+rVV10 by our DFT code.", "cubic_cell_side_angstrom": 10.886, "positions_angstrom": {"Ga": [[3.25, 8.45, 4.33], [3.58, 1.06, 6.5], [9.14, 10.71, 3.97], [6.99, 1.3, 5.35], [0.67, 1.55, 6.02], [2.97, 8.99, 7.68], [9.08, 0.06, 7.49], [1.42, 6.55, 2.26], [4.85, 10.61, 10.62], [2.08, 9.21, 10.72], [10.77, 8.37, 8.54], [1.92, 1.34, 0.4], [8.41, 3.17, 7.63], [5.13, 0.42, 3.41], [7.58, 8.92, 9.32], [2.24, 1.42, 3.59]], "O": [[6.53, 3.01, 1.36], [5.98, 5.59, 6.82], [6.17, 7.48, 2.24], [3.01, 10.82, 10.64], [10.41, 6.63, 2.18], [9.39, 1.28, 2.93], [3.96, 1.81, 3.03], [2.33, 8.53, 5.95], [7.26, 10.4, 8.14], [5.3, 0.55, 5.54], [3.96, 10.52, 7.67], [10.63, 9.69, 4.04], [8.8, 4.26, 3.13], [6.69, 1.54, 3.54], [6.1, 8.37, 6.07], [2.41, 0.46, 5.17], [7.31, 2.87, 6.17], [8.27, 0.33, 0.35], [8.82, 1.61, 8.57], [4.28, 6.94, 4.48], [1.97, 8.17, 3.01], [10.53, 6.99, 9.75], [10.79, 7.76, 6.86], [2.9, 5.41, 6.19], [1.83, 6.0, 0.51], [7.75, 9.78, 3.22], [2.26, 5.08, 2.94], [10.3, 2.74, 6.85], [0.08, 5.59, 5.05], [0.17, 3.5, 1.39], [3.94, 7.53, 8.16], [0.37, 9.36, 0.6], [4.45, 9.6, 3.61], [7.67, 7.28, 8.44], [1.55, 0.62, 2.08], [5.79, 9.13, 10.03], [8.37, 0.13, 5.68], [3.05, 2.79, 0.4], [7.8, 6.78, 4.62], [10.82, 0.0, 6.77], [5.44, 4.44, 4.08], [8.38, 5.39, 0.13], [1.03, 4.41, 8.38], [2.0, 1.99, 7.29], [9.52, 9.67, 8.95], [3.49, 8.25, 0.47], [1.61, 8.96, 8.94], [0.91, 2.44, 4.39], [4.4, 2.8, 6.99], [5.49, 1.36, 10.05], [0.51, 1.3, 10.13], [5.7, 5.89, 10.42], [5.53, 10.64, 1.51], [8.19, 8.36, 0.19], [6.85, 3.6, 8.91], [8.93, 4.93, 7.64]], "Zn": [[5.25, 2.53, 8.62], [1.35, 6.62, 6.04], [10.01, 7.77, 0.65], [0.84, 9.74, 2.51], [8.97, 5.97, 9.22], [4.58, 7.44, 9.98], [1.99, 4.14, 1.27], [9.72, 4.83, 1.39], [6.9, 4.13, 10.79], [5.68, 3.93, 5.96], [7.36, 9.7, 1.36], [10.59, 4.65, 6.62], [10.4, 2.92, 3.14], [0.44, 2.47, 8.64], [4.69, 8.67, 1.89], [6.9, 8.61, 4.36], [0.42, 9.3, 5.75], [4.55, 6.84, 6.46], [9.44, 5.99, 3.98], [7.85, 1.53, 1.83], [4.7, 2.46, 1.29], [7.35, 1.0, 9.66], [10.08, 10.88, 10.58], [3.48, 5.1, 4.32], [1.09, 5.61, 9.77], [5.74, 9.97, 6.98], [7.52, 6.91, 6.52], [6.04, 6.27, 3.75], [6.28, 5.61, 8.64], [6.99, 3.62, 3.25], [2.58, 3.86, 7.21], [7.05, 6.78, 0.71]]}}, "density": {"method": "The volume that VASP's r²SCAN+rVV10 gave after the learned potential's quench.", "known_error": "It was 4% from the measured density (root mean square) in 45 oxide glasses and dense films.", "g_per_cm3": 5.28}, "thermal_conductivity": {"method": "Calculated by the harmonic theory of Allen and Feldman, in r²SCAN+rVV10 without spin, by our plane-wave PAW DFT code. That relaxed the cell's atoms again at its volume, to 0.003 eV/Å, and found its force constants by perturbation theory, at 500 eV and Γ. They were interpolated to 4×4×4 wavevectors, with the long-ranged forces of the Born charges. A mode's diffusivity sums its couplings to the others by the heat flux, and we gave that sum's delta function a Gaussian's standard deviation of 0.93 meV, which is four spacings of the lower half of the modes. The modes have Bose–Einstein statistics, and the structure is frozen at every temperature. Anharmonicity, the long free paths of sound waves, any electrons' heat and a film's interfaces are left out.", "known_error": "It usually reads low, and it failed its check on films. For about 55 bulk oxide glasses at room temperature, it gave a median 0.8 of the measured value, and 0.65 to 1.1 for eight in ten. About a quarter of those were measured as diffusivities, which we multiplied by our own heat capacities. For 19 oxide and nitride films the median was 0.8 too, but that range was 0.5 to 1.6, and it predicted the changes between one laboratory's films no better than assuming none. In–Zn and In–Ga–Zn oxides read 0.45 to 0.75, and no oxide of Hf or Zr could be checked. Other temperatures are nearly unchecked, and the cold values can be much lower still, as Si₃N₄'s was at 100 K.", "at_300_k_w_per_m_k": 0.734, "along_x_y_and_z_at_300_k_w_per_m_k": [0.747, 0.665, 0.79], "by_temperature_w_per_m_k": {"100 K": 0.447, "150 K": 0.568, "200 K": 0.646, "250 K": 0.698, "300 K": 0.734, "400 K": 0.778, "500 K": 0.801, "600 K": 0.815}}, "dielectric_response": {"method": "Perturbation theory in r²SCAN+rVV10 by our DFT code, on a shifted 2×2×2 mesh, with the ions' part from the harmonic modes at Γ. One soft mode can dominate that part in a cell.", "known_error": "These weren't themselves checked against measurements. In 356 oxide cells both constants were a median 2% above those of a method in VASP, whose static constant erred by about 25% against measured oxides. That one was 1.6 to 1.8 times too high for five of nine films with much La or Zr, and only 0.4 to 0.6 of the four highest measured constants, those of Nb₂O₅, SrTa₂O₆, LaLuO₃ and a bismuth borate.", "electronic_dielectric_constant": 3.9, "static_dielectric_constant": 11.7, "mean_born_charges_e": {"Ga": 2.88, "O": -1.99, "Zn": 2.05}}, "run_times": ["r²SCAN+rVV10 relaxation, perturbation theory with a field and Allen–Feldman sums in our DFT code (104 atoms): 728 s on 16 vCPUs (AMD EPYC)."]}